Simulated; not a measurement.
{"formula": "Sm2Bi2Ti3O12", "space_group": "I4/mmm", "property": "electric field gradients and quadrupole couplings", "method": {"name": "r²SCAN", "program": "our DFT code", "known_error": "In our tests on 74 crystals, 83 quadrupole couplings of various elements lay typically 10% from the measured ones, and within 25% four times in five, though small ones can be far off."}, "notes": ["The gradients are for atoms at rest. Vzz is the tensor's principal value of largest size. A coupling is the size of eQVzz/h, for the isotope's tabulated quadrupole moment Q (Stone, IAEA, INDC(NDS)-0833, 2021, and for Bi arXiv:2503.19488). A site's number counts its element's sites in the structure's order. The gradients are calculated with harder PAW data than usual, which can change the gradients at elements other than Bi by about a tenth.", "Spin–orbit coupling is left out, which can move the gradients at and beside Bi. In our tests it moved some heavy elements' by next to nothing, and Bi's in Bi₂Se₃ by over half.", "Any hyperfine field from the 4f moments of Sm is left out.", "The remaining notes are on the crystal's structure and ground state.", "Sm is calculated as trivalent, with its 4f electrons held in the core, so their moment and levels are left out. Its PAW file is pslibrary's, regenerated with an added f projector that was set by agreement with VASP.", "Sm's empty 4f level may really lie below the conduction band, and narrow the gap.", "The gap in r²SCAN is usually too narrow, unless a real 4f level lies inside it.", "The ground state's values with spin–orbit coupling are our DFT code's without it, plus the changes that VASP finds in r²SCAN, since our DFT code can't add it with our PAW files that hold 4f electrons in the core."], "caution": "Some of these results are doubtful; see the notes after them.", "values": {"sites": {"Sm": {"Vzz_1e21_V_per_m2": null}, "Bi": {"Vzz_1e21_V_per_m2": -27.0, "asymmetry": 0.0, "Vzz_axis": "along c", "isotope": "209Bi", "quadrupole_coupling_size_MHz": 275, "highest_NQR_line_MHz": 45.8}, "Ti1": {"Vzz_1e21_V_per_m2": -0.005, "asymmetry": 0.0, "isotope": "49Ti", "quadrupole_coupling_size_MHz": 0.032, "highest_NQR_line_MHz": 0.007}, "Ti2": {"Vzz_1e21_V_per_m2": -1.18, "asymmetry": 0.0, "isotope": "49Ti", "quadrupole_coupling_size_MHz": 7.08, "highest_NQR_line_MHz": 1.52}, "O1": {"Vzz_1e21_V_per_m2": -0.83, "asymmetry": 0.3, "isotope": "17O", "quadrupole_coupling_size_MHz": 0.514, "highest_NQR_line_MHz": 0.152}, "O2": {"Vzz_1e21_V_per_m2": 0.44, "asymmetry": 0.0, "isotope": "17O", "quadrupole_coupling_size_MHz": 0.272, "highest_NQR_line_MHz": 0.082}, "O3": {"Vzz_1e21_V_per_m2": -0.91, "asymmetry": 0.0, "isotope": "17O", "quadrupole_coupling_size_MHz": 0.562, "highest_NQR_line_MHz": 0.168}, "O4": {"Vzz_1e21_V_per_m2": -3.48, "asymmetry": 0.0, "isotope": "17O", "quadrupole_coupling_size_MHz": 2.15, "highest_NQR_line_MHz": 0.645}, "O5": {"Vzz_1e21_V_per_m2": 1.65, "asymmetry": 0.86, "isotope": "17O", "quadrupole_coupling_size_MHz": 1.02, "highest_NQR_line_MHz": 0.276}}}, "structure": {"cell": {"a": 3.793, "c": 32.663}, "sites": [["Sm", "4e", 0, 0, 0.4343], ["Bi", "4e", 0, 0, 0.289], ["Ti", "2a", 0, 0, 0], ["Ti", "4e", 0, 0, 0.1271], ["O", "4c", 0, 0.5, 0], ["O", "4d", 0, 0.5, 0.25], ["O", "4e", 0, 0, 0.0587], ["O", "4e", 0, 0, 0.1815], ["O", "8g", 0, 0.5, 0.1136]], "relaxed_in": "r²SCAN", "starting_structure": "a calculated one from the Materials Project"}, "ground_state": {"method": "r²SCAN", "program": "our DFT code", "energy_above_hull_meV_per_atom": 35, "magnetic_order_without_4f_moments": "none"}, "notes_on_the_results": {"notes": ["In 10²¹ V/m², Vzz comes out as +3.3 (asymmetry 0.00) at Sm. That isn't given as a value, since the 4f electrons are frozen as a round shell, which leaves out their own gradient.", "By Löwdin's projections, Bi's p orbital along the axis of Vzz holds 0.60 electrons, and the two across it 0.51 each on average. These counts move charge from anions to cations, so they compare only between sites with like neighbours, and to about 0.03 electron. In our tests an imbalance of under 0.2 electron followed the gradient poorly.", "Where the asymmetry is near 1, Vzz's sign and axis say little."]}, "run_times": {"this_property": ["Our DFT code, r²SCAN single point with electric field gradients (19 atoms, 200 k-points, 800 eV cutoff): 32 s on 4 vCPUs (AMD EPYC).", "Our DFT code, r²SCAN single point (19 atoms, 200 k-points): 28 s on 4 vCPUs (AMD EPYC).", "Together these used 4.0 vCPU-minutes."]}}